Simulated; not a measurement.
{"formula": "Hf2FePt9", "space_group": "P4/mmm", "property": "Bader charges", "method": {"name": "r²SCAN, with Bader's analysis of the density", "program": "our DFT code", "known_error": "In our tests on over 100 crystals, our DFT code's and VASP's mean charges of an element differed by 0.01 e in the median, and by about 0.3 e at most, in perchlorates, where our DFT code's match a calculation with all the electrons."}, "notes": ["Sites are numbered by element in the order of the structure's list, and are given only where an element's atoms differ by 0.05 e or more.", "A Bader charge is not an oxidation state: in a salt it's usually smaller, and in an alloy it also counts how the atoms share the space.", "Our own script averages the atoms' charges, and gives any maximum of the density on a bond between two like atoms of a non-metal or metalloid to those atoms.", "Electrons between the atoms, as in an electride, count as an atom's unless the density has a maximum there.", "The values leave out spin–orbit coupling.", "The remaining notes are on the crystal's structure and ground state.", "r²SCAN can give a metal moments that are too large, or that the real one lacks, and can choose the wrong order."], "structure": {"cell": {"a": 3.972, "c": 11.88}, "sites": [["Hf", "2g", 0, 0, 0.3279], ["Fe", "1a", 0, 0, 0], ["Pt", "1c", 0.5, 0.5, 0], ["Pt", "2e", 0, 0.5, 0.5], ["Pt", "2h", 0.5, 0.5, 0.3313], ["Pt", "4i", 0, 0.5, 0.1618]], "relaxed_in": "r²SCAN", "starting_structure": "a calculated one from the Alexandria database"}, "values": {"mean_charges_e": {"Hf": 2.0, "Fe": 1.05, "Pt": -0.56}, "charges_of_unlike_sites_e": {"Pt1": -0.37, "Pt2": -0.64, "Pt3": -0.66, "Pt4": -0.52}, "mean_basin_volumes_Å3": {"Hf": 11.2, "Fe": 9.9, "Pt": 17.2}}, "ground_state": {"method": "r²SCAN", "program": "our DFT code", "energy_above_hull_meV_per_atom": 0, "magnetic_order": "antiferromagnetic"}, "run_times": {"this_property": ["Our DFT code, r²SCAN single point with Bader charges (24 atoms, 280 k-points, spin-polarised): 86 s on 16 vCPUs (AMD EPYC)."]}}